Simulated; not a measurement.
{"formula": "Li2VF5·H2O", "space_group": "P-1", "property": "effective masses", "method": {"name": "r²SCAN+U without spin–orbit coupling or phonons, as the bare bands' conductivity masses, averaged over each edge's carriers at 300 K", "program": "The DFT code and BoltzTraP2 26.3.1"}, "notes": ["A carrier's mass is the harmonic mean over directions.", "The distance to the next band is the least at one k-point, among the states within 0.1 eV of the edge.", "A density-of-states mass is that of one band with both spins which would hold as many carriers.", "The moments are held in their order, which a real crystal may have lost at 300 K. Another order, even of nearly the same energy, can halve or double a heavy mass.", "Values are capped at 50 mₑ. A heavier mass is only rough, and the interpolation's noise can make it far too light.", "These masses can depend strongly on the U, and with the same U two codes differed by a quarter in one of our tests. Real carriers in such a crystal may hop as small polarons, which are left out.", "Coordinates of k are in the reciprocal axes of the conventional cell.", "The remaining notes are on the crystal's structure and ground state.", "In our tests on five chlorides and bromides, the gap in r²SCAN with a U was up to 1.5 eV too narrow. We have tested no fluoride, whose gap may be several eV too narrow.", "r²SCAN+U can choose the wrong magnetic order, or give one to a crystal that really has none."], "caution": "Some of these results are doubtful; see the notes after them.", "structure": {"cell": {"a": 5.199, "b": 5.736, "c": 7.783, "alpha": 86.65, "beta": 86.16, "gamma": 71.24}, "sites": [["Li", "2i", 0.172, 0.2768, 0.0412], ["Li", "2i", 0.2541, 0.1936, 0.4305], ["V", "2i", 0.2959, 0.7366, 0.2507], ["O", "2i", 0.469, 0.6357, 0.7102], ["H", "2i", 0.3123, 0.6699, 0.6376], ["H", "2i", 0.4011, 0.7141, 0.8198], ["F", "2i", 0.0592, 0.6069, 0.1342], ["F", "2i", 0.0915, 0.0929, 0.2238], ["F", "2i", 0.1085, 0.7012, 0.4669], ["F", "2i", 0.4657, 0.151, 0.6276], ["F", "2i", 0.4723, 0.7649, 0.0298]], "relaxed_in": "r²SCAN+U (U = 1 eV on V)", "starting_structure": "a calculated one from the Alexandria database"}, "values": {"electron_mass_mₑ": "over 50", "electron_masses_by_direction_mₑ": {"at 5° from c": "over 50", "at 19° from a": "over 50", "at 19° from the normal to the ac plane": "over 50"}, "electron_density_of_states_mass_mₑ": 36, "effective_density_of_conduction_states_at_300_K_per_cm3": 5.3e+21, "conduction_bottom_at": "zone-boundary point k = (0.5, 0.5, 0)", "distance_to_the_next_conduction_band_of_its_spin_eV": 0.0, "distance_to_the_conduction_bottom_of_the_other_spin_eV": 1.25, "hole_mass_mₑ": 38, "hole_masses_by_direction_mₑ": {"normal to the ac plane": 18, "at 19° from [10−1]": "over 50", "at 4° from [101]": "over 50"}, "hole_density_of_states_mass_mₑ": 13, "effective_density_of_valence_states_at_300_K_per_cm3": 1.2e+21, "valence_top_at": "zone-boundary point k = (0, 0.5, 0)", "distance_to_the_next_valence_band_of_its_spin_eV": 0.01, "distance_to_the_valence_top_of_the_other_spin_eV": "over 3"}, "ground_state": {"method": "r²SCAN+U", "program": "dft", "energy_above_hull_meV_per_atom": 25, "magnetic_order": "ferromagnetic", "kind_of_order_is_decided_in_this_method": false}, "notes_on_the_results": {"notes": ["The conduction band comes within 0.02 eV of its bottom at the zone-boundary point k = (0, 0.5, 0) too.", "Electrons, whose edge lies at the zone-boundary point k = (0.5, 0.5, 0): 150 mₑ at 5° from c, 1400 at 19° from a and 2400 at 19° from the normal to the ac plane, with a harmonic mean of 380. Their band comes within 0.02 eV of that edge at the zone-boundary point k = (0, 0.5, 0), where the gap counts as direct. Their density-of-states mass, that of one band with both spins which would hold as many carriers as all their valleys do, is 35.6 mₑ. At the edge's own wavevector, the next band of its spin lies 0.01 eV higher. Among the states within 0.1 eV of the edge, that vertical distance falls to zero. The other spin's edge lies about 1.25 eV higher.", "Holes, whose edge lies at the zone-boundary point k = (0, 0.5, 0): 17.8 mₑ normal to the ac plane, 69 at 19° from [10−1] and 110 at 4° from [101], with a harmonic mean of 37.6. Their density-of-states mass, that of one band with both spins which would hold as many carriers as all their valleys do, is 12.9 mₑ. At the edge's own wavevector, the next band of its spin lies 0.07 eV lower. Among the states within 0.1 eV of the edge, that vertical distance falls to about 0.01 eV. The other spin's edge lies about 3.23 eV lower.", "The gap of these bands, 1.94 eV, is well under HSE06's, 3.70, but HSE06 can overstate the gaps of such compounds, so either may be the nearer.", "The remaining notes are on the crystal's structure and ground state.", "Started from a learned potential's guess instead, DFT relaxes the crystal into another form, with space group P-1 and 9.91 Å³ per atom, which is 5 meV per atom lower.", "The magnetic order is undecided, since the lowest states are too close to rank with confidence."], "on_the_method": {"known_error": "We have no test on magnets or on bands as narrow as its electrons' and holes', whose masses depend strongly on the functional and the U, and whose real carriers often hop as small polarons."}}, "run_times": {"this_property": ["r²SCAN+U single point with band energies, 5 runs (22 atoms, 168 k-points, spin-polarised): from 19 s (bands at 114 k-points) to 55 s (bands at 320 k-points) on 16 vCPUs (Intel Xeon), summing to 2.8 min.", "BoltzTraP2, band interpolation and Boltzmann transport (22 atoms, 6 bands, 156 irreducible k-points): 3 s on 4 vCPUs (AMD EPYC).", "Together these used 46 vCPU-minutes."]}}